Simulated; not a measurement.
{"formula": "K3Bi", "space_group": "P6_3/mmc", "property": "phonon spectrum", "method": {"name": "harmonic phonons by finite displacements in r²SCAN+rVV10", "program": "Our DFT code for the forces and phonopy 4.13 for the interpolation, with our own scripts for the force constants and sums", "known_error": "In our tests of r²SCAN, 11 of 136 crystals with a measured structure had an imaginary mode, and in 7 crystals whose lowest mode was at 20i to 73i cm⁻¹, VASP's lay within 9 cm⁻¹ of it."}, "notes": ["The LO–TO splitting is from Born charges and ε∞ found by perturbation theory in our DFT code with r²SCAN.", "The optical frequencies at Γ are without the shift of the longitudinal modes.", "The zone's boundary is listed only where a wave doubles the cell.", "A negative frequency is an imaginary one.", "The vibrations are calculated without spin–orbit coupling, which can shift them with such heavy atoms.", "The remaining notes are on the crystal's structure and ground state.", "The ground state's two gaps alone don't show whether spin–orbit coupling has inverted the bands.", "Without spin–orbit coupling, the gap in r²SCAN+rVV10 of a compound of Pb, Bi or Po can be far wider than the real one, as it is in PbTe and Bi₂Te₃.", "With spin–orbit coupling a gap in r²SCAN+rVV10 is usually too narrow, unless the bands are inverted, so it needn't be nearer the real one than the gap without."], "caution": "Some of these results are doubtful; see the notes after them.", "structure": {"cell": {"a": 6.127, "c": 10.858}, "sites": [["K", "2b", 0, 0, 0.25], ["K", "4f", "1/3", "2/3", 0.5827], ["Bi", "2c", "1/3", "2/3", 0.25]], "relaxed_in": "r²SCAN+rVV10", "starting_structure": "a measured one from the Crystallography Open Database"}, "values": {"has_imaginary_modes": true, "most_imaginary_frequency_cm-1": -16, "most_imaginary_at": "K", "highest_frequency_cm-1": 141, "optical_frequencies_at_gamma_cm-1": [29, 29, 47, 48, 59, 59, 67, 71, 71, 87, 87, 91, 91, 95, 96, 125, 129, 129, 129, 129, 130], "highest_longitudinal_frequency_at_gamma_cm-1": 133, "frequencies_at_zone_boundary_cm-1": {"A": [19, 19, 19, 19, 40, 40, 61, 61, 65, 65, 65, 65, 89, 89, 89, 89, 97, 97, 129, 129, 129, 129, 130, 130], "M": [20, 23, 35, 35, 38, 45, 50, 54, 59, 59, 68, 69, 87, 89, 89, 92, 100, 106, 108, 123, 130, 134, 135, 141], "L": [27, 27, 37, 37, 43, 43, 52, 52, 59, 59, 65, 65, 87, 87, 89, 89, 102, 102, 116, 116, 133, 133, 139, 139]}, "dispersion_cm-1": {"(ζ, 0, 0)": {"ζ = 0": [0, 0, 0, 29, 29, 47, 48, 59, 59, 67, 71, 86, 87, 87, 91, 91, 95, 96, 125, 129, 129, 129, 130, 133], "ζ = 1/8*": [11, 12, 23, 31, 35, 42, 46, 53, 57, 69, 74, 81, 85, 88, 90, 93, 96, 98, 123, 125, 129, 131, 134, 134], "ζ = 1/4*": [19, 24, 29, 33, 42, 42, 47, 49, 54, 64, 73, 74, 87, 89, 90, 92, 98, 102, 115, 124, 129, 133, 135, 137], "ζ = 3/8*": [17, 26, 33, 35, 36, 46, 51, 55, 56, 58, 69, 71, 88, 88, 90, 91, 99, 107, 109, 123, 130, 134, 134, 140], "ζ = 1/2": [20, 23, 35, 35, 38, 45, 50, 54, 59, 59, 68, 69, 87, 89, 89, 92, 100, 106, 108, 123, 130, 134, 135, 141]}, "(ζ, ζ, 0)": {"ζ = 0": [0, 0, 0, 29, 29, 47, 48, 59, 59, 67, 71, 86, 87, 87, 91, 91, 95, 96, 125, 129, 129, 129, 130, 133], "ζ = 1/6*": [22, 28, 29, 32, 37, 47, 47, 47, 59, 64, 70, 74, 80, 83, 94, 96, 101, 101, 116, 119, 133, 133, 135, 138], "ζ = 1/4*": [9, 29, 30, 38, 42, 44, 55, 57, 61, 63, 64, 69, 75, 76, 98, 99, 102, 107, 111, 115, 133, 133, 137, 140], "ζ = 1/3": [-16, 34, 34, 36, 45, 45, 56, 59, 60, 67, 68, 68, 69, 69, 101, 101, 101, 109, 111, 111, 132, 132, 139, 139], "ζ = 1/2": [20, 23, 35, 35, 38, 45, 50, 54, 59, 59, 68, 69, 87, 89, 89, 92, 100, 106, 108, 123, 130, 134, 135, 141]}, "(0, 0, ζ)": {"ζ = 0": [0, 0, 0, 29, 29, 48, 55, 59, 59, 67, 71, 71, 87, 87, 91, 91, 95, 109, 125, 129, 129, 129, 129, 130], "ζ = 1/8*": [5, 5, 12, 28, 28, 48, 56, 59, 59, 66, 70, 70, 87, 87, 91, 91, 94, 107, 126, 129, 129, 129, 129, 130], "ζ = 1/4*": [10, 10, 22, 26, 26, 47, 57, 61, 61, 66, 69, 69, 87, 87, 91, 91, 94, 104, 128, 129, 129, 129, 129, 131], "ζ = 3/8*": [14, 14, 23, 23, 32, 45, 59, 63, 63, 64, 67, 67, 88, 88, 90, 90, 94, 100, 129, 129, 129, 129, 129, 131], "ζ = 1/2": [19, 19, 19, 19, 40, 40, 61, 61, 65, 65, 65, 65, 89, 89, 89, 89, 97, 97, 129, 129, 129, 129, 130, 130]}}, "density_of_states": {"bin_width_cm-1": 10, "percent_of_modes": [0, 2, 7, 10, 8, 11, 9, 5, 7, 9, 7, 5, 3, 15, 1], "percent_imaginary": 0.2}, "mean_frequency_cm-1": null, "zero_point_energy_meV_per_atom": null, "vibrational_entropy_J_per_K_mol_atoms": null, "isochoric_heat_capacity_J_per_K_mol_atoms": null}, "ground_state": {"method": "r²SCAN+rVV10", "program": "our DFT code", "energy_above_hull_meV_per_atom": 0, "magnetic_order": "none"}, "notes_on_the_results": {"notes": ["The force constants are from frozen waves at 4 distinct wavevectors, on a superlattice that is at least 12 Å across. One more wave was calculated, where the interpolation was imaginary.", "There are imaginary modes at 1 of the 5 wavevectors that were calculated. The lowest calculated mode is 16i cm⁻¹ at K. It has 100% of its kinetic energy on K. K moves furthest. So the crystal would probably distort at 0 K, unless zero-point motion prevents it. Heat can make such a structure stable, which harmonic phonons can't show.", "The sums over the modes don't count as values, since they need every mode to be real. With every imaginary mode, which is 0.2% of all, taken as a real one of the same size, the sums over the zone give a mean frequency of 79 cm⁻¹, a zero-point energy of 14.6 meV per atom, and at 298 K an entropy of 52.7 and a heat capacity of 24.6 J/(K·mol of atoms).", "The dispersion's lines are in the reciprocal axes of the conventional cell, and run from Γ up to the wave that doubles the primitive cell. A point with * is interpolated, which is least sure for the lowest branches, and can make a real mode imaginary. At ζ = 0 the longitudinal modes have their shift for that direction. A mode with * that lies below the lowest calculated one may be the interpolation's own error. Here the interpolation may well make the lowest modes too soft."]}, "run_times": {"this_property": ["Our DFT code, r²SCAN+rVV10 single point (8 atoms, 192 k-points): 18 s on 4 vCPUs (AMD EPYC).", "Our DFT code, r²SCAN+rVV10 single point, 20 runs: from 17 s (8 atoms, 192 k-points) to 61 s (24 atoms, 4×4×4 k-mesh) on 16 vCPUs (AMD EPYC), summing to 11 min.", "Our DFT code, r²SCAN DFPT permittivity and Born charges with their ground state (8 atoms, 144 k-points, further k-points of its own for the field's response): 30 s on 16 vCPUs (AMD EPYC).", "phonopy, phonon spectrum and thermal properties from given force constants (8 atoms): 1 s on 4 vCPUs (AMD EPYC).", "phonopy, phonon density of states from given force constants (8 atoms): 1 s on 4 vCPUs (AMD EPYC).", "phonopy, phonon dispersion from given force constants (8 atoms): 2 s on 4 vCPUs (AMD EPYC).", "Together these used 3.0 vCPU-hours."]}}